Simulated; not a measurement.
{"what": "Modifying a surface, as before an etch: added S, on bare CoSi₂(111), ending in a Si–Co–Si trilayer", "coverage": "4 S atoms in the cell, which is 3.6 per nm², or 4/9 for each (1×1) cell of the unreconstructed face", "series": "The coverage changes, through 1, 4, 9, 14 and 18 in the cell.", "method": "Plane-wave PAW DFT in our DFT code, with a smooth cutoff centred on 570 eV, a shifted 3×3 mesh, a dipole correction, and Gaussian smearing of 0.2 eV, extrapolated to zero. Slabs and gases were relaxed in r²SCAN+rVV10. RPBE and rev-vdW-DF2 are single points on the r²SCAN+rVV10 structures and lattice, and of those only rev-vdW-DF2 has dispersion. The cell keeps the untreated lattice, so a modified layer can be strained. Energies have no zero-point, thermal or spin–orbit terms, and none is a barrier. Each slab's energy had a search for lower electronic states, spin-polarised ones included. Each gas is the lowest of a few shapes, in each functional's own lowest spin, which needn't be the measured ground state.", "starting_surface": "Co₂₇Si₅₄, over 109.8 Å². The slab was cut from the bulk crystal, with 3 Si–Co–Si trilayers. The lowest is held at the bulk's places.", "search": "Basin hopping with short anneals, on the learned potentials PET-MAD-XS and PET-MAD-S (1.6), which have no spin, tried 4,457 structures, with the added atoms on the surface, in its bonds and beneath it. The lowest structures with other added elements were also tried here, first on a learned potential. The surface's own atoms could move, but none was added or lost. A structure didn't count if a molecule had come off, if two like added atoms had bonded, if one lay among the held atoms, or if it stood over 6 Å above the starting top. DFT calculated 16 of them and relaxed 7, with PET-MAD-S choosing the optimiser's steps. DFT ranked them without spin, apart from the few that had a search for lower states. The lowest in this cell needn't be the real surface's form, nor one that it can reach.", "known_errors": "This surface's values haven't been checked against measurements. On elemental metals, r²SCAN+rVV10 overbound 14 measured adatoms by a mean 12% of their bonds (0.41 eV), and RPBE erred by 5%. Against nine measured enthalpies of reactions among main-group gases, the bare electronic energies were off by a mean 2% (0.16 eV) in r²SCAN+rVV10, 8% in RPBE, 5% in rev-vdW-DF2 and 2% in HSE06. Against four of tungsten's fluorides, which also lack spin–orbit coupling, r²SCAN+rVV10 overbound by a mean 7% (0.9 eV). Removal energies haven't been checked against measurements, and aren't etch rates. They can jump by several eV between coverages, with how well the hole heals. Of about 1,600 whose remaining atoms another calculation also reached, a fifth were over 10% lower with the rest in its lowest known form. RPBE's removal energies can be far below the others'. In one test each on Si, TiN and HfO₂, relaxing the slabs in RPBE at its own volume raised them by 1, 5 and 19% (up to 0.65 eV), which closed under a fifth of that difference. A second search, twice as hard and from another seed, ended over 0.05 eV a cell above or below the first in 3 of 78 plain overlayers, and in 33 of 76 rebuilt layers. Those 33 differed by a median 3% of the mean reaction energy (0.04 eV), and four by over 10%. On the same structures and one k-point, VASP differed from our DFT code by a mean 0.7% in both 173 reaction energies (0.01 eV) and 100 removal energies (0.03 eV). Lower structures can still have been missed. A rebuilt layer's shift of levels depends on the structure that its search ended in, which all the methods share. In 76 such layers a second search moved it by a mean 22% (0.24 eV) in r²SCAN+rVV10, and by up to 2 eV, with a change of sign. It moved 78 plain overlayers' shifts by a mean 4%, and seven of those by 0.05 to 0.5 eV. ", "lowest_structure_in_r²SCAN+rVV10": "Back bonds broken in the cell: 3. Added atoms that lie beneath a neighbour: 0. Atoms other than H, N, O, S and halogens that lie over 1.2 Å from the starting places that they best match: 1 Si (up to 4.5 Å). New bonds among the surface's own atoms: 1 Co–Si and 1 Si–Si.", "reaction_energies_eV (negative is downhill)": [{"reaction": "1/2 S₂(g) → S(surface)", "mean_from_the_starting_surface": {"r²SCAN+rVV10": -2.11, "RPBE": -1.54, "rev-vdW-DF2": -1.93}, "methods_on_its_sign": "they agree", "mean_from_1_to_4_in_the_cell": {"r²SCAN+rVV10": -2.13, "RPBE": -1.56, "rev-vdW-DF2": -1.95}}, {"reaction": "S(g) → S(surface)", "mean_from_the_starting_surface": {"r²SCAN+rVV10": -4.53, "RPBE": -3.88, "rev-vdW-DF2": -4.39}, "methods_on_its_sign": "they agree"}, {"reaction": "H₂S(g) → S(surface) + H₂(g)", "mean_from_the_starting_surface": {"r²SCAN+rVV10": -1.29, "RPBE": -0.78, "rev-vdW-DF2": -1.17}, "methods_on_its_sign": "they agree"}], "taking_off_an_atom": {"about": "The energy to take one atom of the surface into the gas, alone or with ligands from within 5 Å. PET-MAD-S ranked up to 12 unlike atoms that have enough within that reach, mostly with only their own and the nearest others, and DFT relaxed what the easiest of those left behind. That had no further search, so each value is an upper bound on its reaction's energy in this cell. A lone atom was taken from a modified site. Bonds and moves are net changes, since a like atom can drop into the hole. Only these products were tried.", "from_this_surface": [{"leaves_as": "Co(g)", "its_unpaired_electrons_in_r²SCAN+rVV10": 3, "energy_eV": {"r²SCAN+rVV10": 5.89, "RPBE": 5.05, "rev-vdW-DF2": 6.08}, "methods_on_the_sign": "they agree", "bonds_cut": {"Co–Si": 7, "Co–S": 1}, "net_bonds_gained_by_the_rest": {"Si–S": 2}, "atoms_tried": 3, "largest_move_of_the_rest_Å": 1.02}, {"leaves_as": "SiS(g)", "its_unpaired_electrons_in_r²SCAN+rVV10": 0, "energy_eV": {"r²SCAN+rVV10": 3.33, "RPBE": 2.11, "rev-vdW-DF2": 2.71}, "methods_on_the_sign": "they agree", "bonds_cut": {"Co–Si": 1, "Si–Si": 1, "Si–S": 2}, "net_bonds_gained_by_the_rest": {"Co–S": 1}, "its_ligands": "It had 1 of its 1 ligand already.", "atoms_tried": 12, "largest_move_of_the_rest_Å": 1.26}], "from_the_starting_surface": [{"leaves_as": "Co(g)", "its_unpaired_electrons_in_r²SCAN+rVV10": 3, "energy_eV": {"r²SCAN+rVV10": 6.18, "RPBE": 5.77, "rev-vdW-DF2": 6.63}, "methods_on_the_sign": "they agree", "bonds_cut": {"Co–Si": 7}, "atoms_tried": 1, "largest_move_of_the_rest_Å": 0.15}]}, "the_modified_layer": {"about": "All in r²SCAN+rVV10, as means over each group. For the surface's own atoms, two numbers are the values before and after the modification. Bonds are judged by distance. A back bond joins two of the starting surface's atoms, other than H and terminal groups, and counts as broken once it's 25% longer or another atom has gone into it. ICOHP (more negative for a stronger covalent bond, and not a bond energy) and the bond order ICOBI come from our DFT code's own, still provisional projection, and compare only between bonds of the same elements. Bader's charges are left out where their basins are in doubt. Löwdin's depend on the projection, and show only trends.", "added_atoms": [{"atoms": "2 S, bonded to 2 Si", "height_over_those_Å": 1.46, "Bader_charge_e": -1.27, "Löwdin_charge_e": -0.2, "S–Si": {"length_Å": 2.159, "range_Å": [2.12, 2.19], "ICOHP_eV": -6.03, "ICOBI": 0.87}}, {"atoms": "1 S, bonded to 3 Co", "height_over_those_Å": 0.8, "Bader_charge_e": -0.59, "Löwdin_charge_e": -0.18, "S–Co": {"length_Å": 2.212, "ICOHP_eV": -2.48, "ICOBI": 0.38}}, {"atoms": "1 S, bonded to 1 Co and 1 Si", "height_over_those_Å": 1.85, "Bader_charge_e": -1.0, "Löwdin_charge_e": -0.28, "S–Co": {"length_Å": 2.302, "ICOHP_eV": -1.85, "ICOBI": 0.34}, "S–Si": {"length_Å": 2.081, "ICOHP_eV": -7.62, "ICOBI": 1.06}}], "lowest_and_highest_added_atom_over_the_starting_top_Å": [0.11, 2.13], "mean_distance_to_the_nearest_like_added_atom_Å": {"S": 3.87}, "the_surface's_atoms": [{"atoms": "4 Co, bonded to 1 S of the added atoms", "rise_Å": 0.02, "Bader_charge_e": [-1.02, -0.7], "change_of_Löwdin_charge_e": 0.04, "back_bonds_an_atom": {"before": 7.0, "kept": 6.2, "broken": 0.8}, "kept_back_bonds": {"to": "Si", "length_Å": [2.29, 2.311], "ICOHP_eV": [-2.01, -1.91], "ICOBI": [0.341, 0.328]}}, {"atoms": "3 Si, bonded to 1 S of the added atoms", "rise_Å": -0.02, "Bader_charge_e": [0.41, 1.0], "change_of_Löwdin_charge_e": 0.25, "back_bonds_an_atom": {"before": 3.0, "kept": 3.0, "new": {"Si": 0.3}}, "kept_back_bonds": {"to": "Co", "length_Å": [2.264, 2.295], "ICOHP_eV": [-2.43, -2.03], "ICOBI": [0.438, 0.335]}}, {"atoms": "1 Si, bonded to 2 S of the added atoms", "rise_Å": 1.38, "Bader_charge_e": [0.41, 1.55], "change_of_Löwdin_charge_e": 0.58, "back_bonds_an_atom": {"before": 3.0, "kept": 0.0, "broken": 3.0, "new": {"Co": 1.0, "Si": 1.0}}}], "broken_back_bonds_in_the_cell": 3}, "levels_eV": {"work_function_before_and_after": {"r²SCAN+rVV10": [5.33, 5.31], "RPBE": [5.05, 5.07], "rev-vdW-DF2": [5.3, 5.32]}, "its_change": {"r²SCAN+rVV10": -0.02, "RPBE": 0.02, "rev-vdW-DF2": 0.02}}, "other_structures": {"others_that_r²SCAN+rVV10_relaxed_to_within_0.01_to_0.2_eV_a_cell": 5, "some_with_other_sites_or_bonds (which needn't be the next lowest)": [{"r²SCAN+rVV10_energy_above_this_one_eV_a_cell": 0.04, "added_atoms": "3 S bonded to 1 Co and 2 Si; 1 S bonded to 1 Co and 1 Si. Broken bonds of the surface's own: 0."}]}, "structure": {"about": "Relaxed in r²SCAN+rVV10, in Cartesian Å, and without its 36 deepest atoms.", "cell": [[11.259, 0.0, 0.0], [-5.629, 9.75, 0.0], [0.0, 0.0, 27.0]], "added": ["S 0.10 2.49 11.72", "S 3.67 2.58 11.71", "S 2.66 9.28 11.17", "S 5.65 5.44 9.70"], "others": ["Si 1.86 3.40 10.97", "Si 1.89 5.40 9.63", "Si 3.80 8.60 9.57", "Si -0.01 2.14 9.56", "Si -0.05 8.61 9.56", "Si 3.77 2.18 9.56", "Si -1.85 5.42 9.53", "Si 7.48 2.24 9.51", "Si -3.71 8.65 9.50", "Co 7.46 0.02 9.08", "Co 7.46 6.44 8.94", "Co 0.04 6.49 8.93", "Co -1.84 9.75 8.90", "Co 3.84 6.43 8.89", "Co 5.65 3.39 8.87", "Co 9.37 3.24 8.86", "Co 5.63 9.71 8.84", "Co 1.85 3.16 8.77", "Si 9.36 1.05 8.17", "Si 5.65 1.13 8.16", "Si 1.93 7.58 8.15", "Si 1.89 1.02 8.14", "Si 0.01 4.34 8.14", "Si -1.88 7.55 8.12", "Si 5.67 7.57 8.10", "Si 3.67 4.28 8.08", "Si 7.57 4.33 8.06", "Si 1.86 9.74 6.70", "Si 0.01 6.51 6.63", "Si -3.74 6.50 6.62", "Si -1.85 9.74 6.60", "Si 3.75 6.49 6.60", "Si 5.63 3.25 6.59", "Si -1.87 3.25 6.57", "Si 5.63 9.74 6.55", "Si 1.88 3.26 6.48", "Co 9.38 1.07 5.88", "Co 1.88 7.59 5.87", "Co 5.64 1.08 5.86", "Co 5.63 7.57 5.85", "Co -1.88 7.57 5.84", "Co 1.89 1.07 5.84", "Co -0.01 4.35 5.83", "Co 7.51 4.34 5.83", "Co 3.77 4.34 5.82"]}, "run_times": ["r²SCAN+rVV10 relaxation of the starting surface in our DFT code, with other functionals' single points (81 atoms): 1,165 s on 16 vCPUs (AMD EPYC).", "r²SCAN+rVV10 relaxations of a gas in our DFT code, with other functionals' single points, 6 runs (1 to 3 atoms): 29 to 671 s each on 8 vCPUs (AMD EPYC).", "relaxations with the treatment undone, on the learned potential PET-MAD-S (1.6): 21 s on 32 vCPUs (AMD EPYC 9755).", "r²SCAN+rVV10 relaxations of the surfaces that products leave behind, in our DFT code, with other functionals' single points, 2 runs (80 to 83 atoms): 651 to 2,002 s each on 32 vCPUs (Intel Xeon).", "basin hopping on the learned potentials PET-MAD-XS and PET-MAD-S (1.6), 2 runs (85 atoms): 984 to 1,143 s each on 16 vCPUs (AMD EPYC).", "r²SCAN+rVV10 relaxations of a coverage's candidates in our DFT code, with other functionals' single points (85 atoms): 2,445 s on 32 vCPUs (AMD EPYC).", "relaxations with a learned potential, and not DFT (85 atoms): 2 s on one shared H100."]}